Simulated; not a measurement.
{"fragment": "Ru(cyclo[CCHCHCHCH])", "formula": "RuC5H4", "face": "Ru(10-11)", "about": "Part of a network of reactions for the thermal atomic layer deposition of Ru on itself. The slab was cut from the crystal at rev-vdW-DF2's lattice (a = 2.711, c = 4.276 Å), and is 6.5 Å thick, with its lowest 50% of atoms held. In rev-vdW-DF2 its surface energy is 10% above that of the lowest face that was tried, (0001). In rev-vdW-DF2's tests of this slab with Cl, CO and an adatom, a finer k-mesh than the energies' moved an energy of adsorption by up to 0.02 eV (1.0%), a wider cell (where the site was the same) by 0.008 eV (0.4%), and more held layers by 0.09 eV (4.8%), where the percentages are of those energies' mean size.", "method": "Plane-wave PAW DFT. rev-vdW-DF2 made the structures and vibrations, from starts that learned potentials proposed, and r²SCAN+rVV10, optB88-vdW and RPBE are single points on those structures. optB88-vdW is close kin to rev-vdW-DF2, so their agreement shows little, and RPBE has no dispersion, so it binds large fragments too weakly. A star marks what is adsorbed. Each fragment is alone in its cell on a clean face, where a film that grows is crowded and rough. Energies are electronic, with no zero-point energy unless they say so. The slab is Ru56, with its lowest 28 atoms held, in a cell of 0.93 nm² by 25 Å, with a dipole correction. Its k-mesh is 2×2 shifted for structures and 3×3 for energies, which are extrapolated from a Gaussian smearing of 0.2 eV. Each energy had a search for lower electronic states. rev-vdW-DF2's also tested for a magnet, and the other methods have spin only where it found one. Free molecules and solids were relaxed in rev-vdW-DF2 too, in cells and meshes of their own, and each method has one cutoff for them and the slab. Atoms count as bonded within 1.22 times the sum of their covalent radii plus 0.1 Å, and hollows of different stacking aren't told apart. Wavenumbers are with the slab held still, so by the reduced mass the stretch of a bond to one of its atoms is too low, by up to about half where that atom is much the lighter.", "search": "The learned potential PET-MAD relaxed 112 starts, which were made by docking it at random sites. It then tried 96 changes to the lowest. Another learned potential relaxed 144 more starts. DFT relaxed 5 of the proposed structures.", "known_errors": ["Against 9 binding energies of H, O and small molecules on Ru, Rh and Ir, derived from measurements, the mean absolute error was 0.33 eV (29% of the mean size) in rev-vdW-DF2, 0.49 (43%) in r²SCAN+rVV10, 0.33 (29%) in optB88-vdW and 0.29 (25%) in RPBE. In rev-vdW-DF2, all of them were too strong. RPBE's error is mostly that of NH₃ and two alkanes, which it binds too weakly or not at all. In rev-vdW-DF2, 7 differences between them of over 0.2 eV (0.61 on average) were 25% off, and 100% had the right sign. So rev-vdW-DF2 missed our pass mark (0.2 eV and 25%, with differences under 50% off and 85% right in sign). Trends between faces are barely tested. No measured case had a halogen, a precursor or a large ligand, or was on Mo or a compound.", "In all 26 whole reactions that were checked against tabulated enthalpies (of metal halides, carbonyls and RuO₄), all four methods put the way from the gaseous precursor to the film too far uphill, by a mean 1.6 to 1.9 eV a molecule (47% to 57% of the mean size). Their spread doesn't show this error, and how it's shared among the steps is unknown.", "A random 75 early fragments were searched again, about three times as hard and from another seed. In rev-vdW-DF2 that found a state over 0.1 eV lower (3% of a mean formation energy) in 6 of them, by at most 0.8 eV. The larger ones among them had had about 50 to 65 starts on PET-MAD, where later ones have 112."], "first_starts_that_became_something_else_on_PET-MAD": {"Ru(CHCHCHCHC)*": 3, "Ru(CHCHCHCH)C*": 3}, "formation_energy_eV": {"reaction": "Ru(solid) + 5 CH4(g) → Ru(cyclo[CCHCHCHCH])* + 8 H2(g)", "rev-vdW-DF2": 4.81, "r²SCAN+rVV10": 5.33, "optB88-vdW": 4.87, "RPBE": 6.6, "range": "1.79 eV, 33% of their mean size (0.52 eV without RPBE)", "signs": "agree"}, "in_rev-vdW-DF2": {"bonded": "Ru to 4 Ru; C to 1 Ru (×5)", "bonds_to_the_slab_Å": {"Ru1–Ru(s)": [2.37, 2.44, 2.73, 2.82], "C2–Ru(s)": [2.19], "C3–Ru(s)": [2.16], "C5–Ru(s)": [2.48], "C7–Ru(s)": [2.15], "C9–Ru(s)": [2.38]}, "own_bonds_Å": {"Ru1–C2": 2.01, "C2–C3": 1.48, "C3–C5": 1.44, "C5–C7": 1.45, "C2–C9": 1.46, "C7–C9": 1.46}, "bader_charge_e": -0.42, "bader_charges_e": {"Ru1": 0.14, "C2": -0.29, "C3": -0.13, "C5": -0.12, "C7": -0.14, "C9": -0.14}, "work_function_eV": {"clean": 5.2, "with_it": 4.37}, "d_band_centre_of_the_bonded_atoms_when_clean_eV": -1.38, "largest_move_of_a_slab_atom_Å": 0.13, "wavenumbers_cm-1": "78 95 115 187 204 242 279 302 379 566 594 719 728 755 775 820 855 945 965 1014 1027 1109 1224 1250 1303 1323 3069 3074 3081 3120", "poses_and_their_eV_above_it_on_the_structures_mesh": [["Ru to 4 Ru; C to 1 Ru (×5)", 0.0], ["Ru to 4 Ru; C to 1 Ru (×5)", 0.14], ["Ru to 4 Ru; C to 2 Ru (×3); C to 1 Ru (×2)", 0.26], ["Ru to 4 Ru; C to 1 Ru", 0.41], ["Ru to 4 Ru; C to 3 Ru; C to 1 Ru (×2)", 0.41]], "structure_Å": "Ru1 0.00 0.00 1.61; C2 1.84 0.73 1.92; C3 3.17 0.09 2.10; H4 3.30 -0.89 2.57; C5 4.15 1.14 2.19; H6 5.17 1.01 2.53; C7 3.47 2.43 2.16; H8 3.86 3.31 2.67; C9 2.05 2.17 1.98; H10 1.28 2.90 2.22; Ru(s) 1.60 1.28 -0.19; Ru(s) 1.55 -1.44 -0.26; Ru(s) -1.08 1.41 0.04; Ru(s) -1.05 -1.54 0.04; Ru(s) 3.89 -0.11 0.07; Ru(s) 3.89 2.66 0.06"}, "notes_on_the_results": {"doubts": ["It has a ring that lies on the slab, and holds its Ru by only one carbon, so it's well on the way to splitting."]}, "run_times": ["a search for a fragment's poses with the learned potential PET-MAD (66 atoms): 436 s on 16 vCPUs (Intel Xeon).", "relaxations with a learned potential, and not DFT (66 atoms): 25 s on one shared H100.", "rev-vdW-DF2 relaxation of a slab, 6 runs (56 to 66 atoms): 27 to 349 s each on 16 vCPUs (AMD EPYC, Intel Xeon).", "rev-vdW-DF2 single point on a slab, with a search for lower electronic states, 3 runs (56 to 66 atoms): 19 to 852 s each on 16 vCPUs (AMD EPYC, Intel Xeon).", "r²SCAN+rVV10 single point on a slab, with a search for lower electronic states, 2 runs (56 to 66 atoms): 107 to 296 s each on 16 vCPUs (AMD EPYC, Intel Xeon).", "optB88-vdW single point on a slab, with a search for lower electronic states, 2 runs (56 to 66 atoms): 40 to 68 s each on 16 vCPUs (Intel Xeon).", "RPBE single point on a slab, with a search for lower electronic states, 2 runs (56 to 66 atoms): 29 to 53 s each on 16 vCPUs (AMD EPYC).", "rev-vdW-DF2 force constants of an adsorbate by finite differences in the DFT code, 2 runs (66 atoms): 441 to 487 s each on 16 vCPUs (Intel Xeon)."]}